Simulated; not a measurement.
{"series": "XPS lines: Interstitials at interface 1, in a stack of amorphous Al₂O₃ between TiN(001) electrodes with 5.2 more O per nm², by the element", "what_changes": "the element. The atom with the hole differs too, as each member says", "about": "These values are gathered from the members' own records, and the series may have further members that aren't given here. A pair of members is compared in the methods that have both. The methods disagree on it if two put it in opposite orders, each by more than any stated margin, and it's otherwise too close to tell if one is within that margin. Signs are counted likewise. A percentage is null where the mean size is within the margin. Agreement between methods doesn't show that they're right.", "quantities": [{"quantity": "the change that the defect makes in an atom's Al 2p binding energy, in eV", "methods_and_checks": ["XPS binding energies by ΔSCF in VASP 6.6.1, with plane waves to 420 eV and PAW potentials, in the meta-GGA r²SCAN, the meta-GGA LAK and the GGA PBEsol, each self-consistent. A binding energy is the total energy with one core electron taken from one atom, less the ground state's, with the atoms held. The valence electrons relax about the hole. The hole is spherical and has no spin, and the other core electrons are frozen, so there are no multiplets, spin–orbit splittings, satellites or widths. The structures were relaxed beforehand in our DFT code's r²SCAN. The runs have the one k-point (¼, ¼, 0), 0.2 eV of Gaussian smearing and no spin. The electron goes to the Fermi level, so the cell stays neutral. The hole's periodic images are removed by this study's own model of a Gaussian charge between grounded plates, with the oxide's calculated optical permittivity. The metal's electrons screen the hole, partly on its own atom, whose gain is counted in the bands within about 1 eV of the Fermi level. Holes are made only in the metal and within about 5.5 Å of it, since in so small a cell a further one and its images can pull the oxide's conduction band down to the Fermi level. The defect has the lowest form that a search found near its site, from starts that were built by rule or proposed by learned potentials. It's named as it was built, and its bonds show what it became. Only a few of the added and near atoms have a hole. Most near ones were picked for a bond to an added atom or for the largest change of their potential in our DFT code, so they aren't typical. The Fermi level sets its charge. Its own images are removed by that model too, with the static permittivity and a charge that is fitted to the far atoms' levels. Each binding energy is calculated as a difference from the same line in a gas, and put on an absolute scale by the measured Al 2p at 79.33 eV in Al(C₅H₇O₂)₃ (as given in Schaaf, Lawrence Berkeley Laboratory preprint LBL-4176, 1975, on an old scale that is probably about 0.2 eV low). A shift uses no measured value. Against measurements, this study's HSE06 values (r²SCAN's at metals) were off on average by 0.32 eV (28.4%) in 55 shifts of atoms at interfaces or defects (with the right sign in 50 of the 51 of 0.3 eV or more), 0.33 eV (12.1%) in 16 shifts between layers (with the right sign in 16 of the 16 of 0.3 eV or more) and 0.42 eV (42% of a typical shift of 1 eV) in 38 lines counted from another element's or from a metal's Fermi level. Our marks are 25% with nine right signs in ten for each of the first two groups, and 0.5 eV for the third. By those, the first misses. Without GeO₂'s values, whose miss led us to change Ge's PAW file, the first group was 0.29 eV (26.6%) off, and the first misses. 49 more measured values have no calculated one. A measured peak's assignment to a bonding is itself often inferred, and some were measured on another shell, as Ga's and Ge's 3d. As a test of the frozen core, HSE06's shifts between gas molecules were set against all-electron ΔSCF in PySCF: Al 2p was, on average over 2 shifts, 0.15 eV (12%) off. Each value is one atom's, in one small model, and atoms of one bonding differ by a few tenths of an eV in a glass. The core is frozen but for the hole."], "members": [{"member": "interstitial H, 2.5 Å into the amorphous Al₂O₃ from the electrode's outer plane at interface 1: Al139, 2.1 Å from the defect's centre, with bonds to five O", "r²SCAN": 0.82, "LAK": 0.83, "PBEsol": 0.77}, {"member": "interstitial N, 1.0 Å outside the electrode's outer plane at interface 1: Al277, bonded to the added N, with bonds to three O and one N", "note": "With the defect, Al277 lies 1.8 Å from its own site in the clean stack; 11 bonds beyond the defect's own atoms have formed or broken, so the changes include a rearrangement of the stack.", "r²SCAN": -0.62, "LAK": -0.63, "PBEsol": -0.62}, {"member": "interstitial O, 1.7 Å into the amorphous Al₂O₃ from the electrode's outer plane at interface 1: Al277, bonded to the added O, with bonds to four O", "note": "With the defect, Al277 lies 1.8 Å from its own site in the clean stack; Ti117 lies 2.7 Å from its own site in the clean stack; O302 lies 2.5 Å from its own site in the clean stack; the added O313 has taken the site of O302; 22 bonds beyond the defect's own atoms have formed or broken, so the changes include a rearrangement of the stack.", "r²SCAN": -0.87, "LAK": -0.87, "PBEsol": -0.85}], "agreement": {"margin": 0.1, "all methods": {"on_each_member's_sign": {"agree": 3, "disagree": 0}, "on_each_pair's_order": {"agree": 3, "disagree": 0}}, "LAK against r²SCAN": {"on_each_member's_sign": {"agree": 3, "disagree": 0}, "on_each_pair's_order": {"agree": 3, "disagree": 0}, "mean_difference": 0.0, "mean_absolute_difference_as_percent_of_the_mean_size": 0.9, "mean_absolute_difference_in_changes_between_members_as_percent_of_their_mean_size": 1.2}, "PBEsol against r²SCAN": {"on_each_member's_sign": {"agree": 3, "disagree": 0}, "on_each_pair's_order": {"agree": 3, "disagree": 0}, "mean_difference": -0.01, "mean_absolute_difference_as_percent_of_the_mean_size": 3.0, "mean_absolute_difference_in_changes_between_members_as_percent_of_their_mean_size": 4.1}}}, {"quantity": "the change that the defect makes in an atom's O 1s binding energy, in eV", "methods_and_checks": ["XPS binding energies by ΔSCF in VASP 6.6.1, with plane waves to 420 eV and PAW potentials, in the meta-GGA r²SCAN, the meta-GGA LAK and the GGA PBEsol, each self-consistent. A binding energy is the total energy with one core electron taken from one atom, less the ground state's, with the atoms held. The valence electrons relax about the hole. The hole is spherical and has no spin, and the other core electrons are frozen, so there are no multiplets, spin–orbit splittings, satellites or widths. The structures were relaxed beforehand in our DFT code's r²SCAN. The runs have the one k-point (¼, ¼, 0), 0.2 eV of Gaussian smearing and no spin. The electron goes to the Fermi level, so the cell stays neutral. The hole's periodic images are removed by this study's own model of a Gaussian charge between grounded plates, with the oxide's calculated optical permittivity. The metal's electrons screen the hole, partly on its own atom, whose gain is counted in the bands within about 1 eV of the Fermi level. Holes are made only in the metal and within about 5.5 Å of it, since in so small a cell a further one and its images can pull the oxide's conduction band down to the Fermi level. The defect has the lowest form that a search found near its site, from starts that were built by rule or proposed by learned potentials. It's named as it was built, and its bonds show what it became. Only a few of the added and near atoms have a hole. Most near ones were picked for a bond to an added atom or for the largest change of their potential in our DFT code, so they aren't typical. The Fermi level sets its charge. Its own images are removed by that model too, with the static permittivity and a charge that is fitted to the far atoms' levels. Each binding energy is calculated as a difference from the same line in a gas, and put on an absolute scale by the measured O 1s at 539.9 eV in H₂O (as given in Huang, J. Chem. Theory Comput., 20, 7990, 2024). A shift uses no measured value. Against measurements, this study's HSE06 values (r²SCAN's at metals) were off on average by 0.32 eV (28.4%) in 55 shifts of atoms at interfaces or defects (with the right sign in 50 of the 51 of 0.3 eV or more), 0.33 eV (12.1%) in 16 shifts between layers (with the right sign in 16 of the 16 of 0.3 eV or more) and 0.42 eV (42% of a typical shift of 1 eV) in 38 lines counted from another element's or from a metal's Fermi level. Our marks are 25% with nine right signs in ten for each of the first two groups, and 0.5 eV for the third. By those, the first misses. Without GeO₂'s values, whose miss led us to change Ge's PAW file, the first group was 0.29 eV (26.6%) off, and the first misses. 49 more measured values have no calculated one. A measured peak's assignment to a bonding is itself often inferred, and some were measured on another shell, as Ga's and Ge's 3d. Of the shifts in the first two groups, O's 12 were 0.50 eV (32.1%) off. As a test of the frozen core, HSE06's shifts between gas molecules were set against all-electron ΔSCF in PySCF: O 1s was, on average over 15 shifts, 0.02 eV (1%) off. Each value is one atom's, in one small model, and atoms of one bonding differ by a few tenths of an eV in a glass. The core is frozen but for the hole."], "members": [{"member": "interstitial H, 2.5 Å into the amorphous Al₂O₃ from the electrode's outer plane at interface 1: O305, bonded to the added H, with bonds to three Al and one H", "r²SCAN": 2.29, "LAK": 2.37, "PBEsol": 2.13}, {"member": "interstitial O, 1.7 Å into the amorphous Al₂O₃ from the electrode's outer plane at interface 1: O302, 2.8 Å from the defect's centre, with bonds to three Al", "note": "With the defect, Al277 lies 1.8 Å from its own site in the clean stack; Ti117 lies 2.7 Å from its own site in the clean stack; O302 lies 2.5 Å from its own site in the clean stack; the added O313 has taken the site of O302; 22 bonds beyond the defect's own atoms have formed or broken, so the changes include a rearrangement of the stack.", "r²SCAN": 0.04, "LAK": 0.04, "PBEsol": 0.06}], "agreement": {"margin": 0.1, "all methods": {"on_each_member's_sign": {"agree": 1, "disagree": 0, "too_close_to_tell": 1}, "on_each_pair's_order": {"agree": 1, "disagree": 0}}, "LAK against r²SCAN": {"on_each_member's_sign": {"agree": 1, "disagree": 0, "too_close_to_tell": 1}, "on_each_pair's_order": {"agree": 1, "disagree": 0}, "mean_difference": 0.04, "mean_absolute_difference_as_percent_of_the_mean_size": 3.4, "mean_absolute_difference_in_changes_between_members_as_percent_of_their_mean_size": 3.6}, "PBEsol against r²SCAN": {"on_each_member's_sign": {"agree": 1, "disagree": 0, "too_close_to_tell": 1}, "on_each_pair's_order": {"agree": 1, "disagree": 0}, "mean_difference": -0.07, "mean_absolute_difference_as_percent_of_the_mean_size": 7.7, "mean_absolute_difference_in_changes_between_members_as_percent_of_their_mean_size": 8.0}}}]}